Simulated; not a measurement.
{"formula": "Cs2U2O7", "space_group": "C2/m", "property": "Seebeck coefficient against doping and temperature", "of": {"carriers": "electrons"}, "method": {"name": "Boltzmann equation at a constant relaxation time, on r²SCAN's bands with spin–orbit coupling", "program": "The DFT code and BoltzTraP2 26.3.1", "known_error": "In our only tests with gaps over 1 eV in r²SCAN, on three oxides and TiCoSb, whose gaps reach 2.2 eV, it fell short of all 14 measured coefficients, typically by a third."}, "notes": ["BoltzTraP2 interpolated the bands from 86 k-points that symmetry leaves distinct, and misses further points near the edges by about 1 meV.", "Each mass is that of one parabolic band with as many electrons and the same conductivity or Seebeck coefficient.", "While one sign of carrier conducts, the coefficient depends on how the relaxation time changes with energy, and not on its length. The second set of values has scattering in proportion to the density of states, which in doped crystals missed measurements by more, nearly always falling short, and sometimes had the wrong sign.", "The highest power factor is sought among the dopings of 10¹⁷ to 10²¹ per cm³ that give the coefficient the carriers' own sign, and leave the Fermi level within 0.5 eV of the gap.", "Doping only moves the Fermi level in the static crystal's bands, which is crude at 10²¹ per cm³. Phonon drag and polarons are left out, and whether the crystal can be so doped or so heated isn't calculated.", "The remaining notes are on the crystal's structure and ground state.", "Where empty 5f levels set the gap, that in r²SCAN can be far narrower than a hybrid functional's, and we haven't tested it against measurement.", "With spin–orbit coupling a gap in r²SCAN is usually too narrow, so it needn't be nearer the real one than the gap without."], "caution": "Some of these results are doubtful; see the notes after them.", "structure": {"cell": {"a": 14.574, "b": 4.338, "c": 7.552, "beta": 113.6}, "sites": [["Cs", "4i", 0.3977, 0, 0.5846], ["U", "4i", 0.1473, 0, 0.9917], ["O", "2a", 0, 0, 0], ["O", "4i", 0.089, 0, 0.7241], ["O", "4i", 0.1997, 0, 0.2591], ["O", "4i", 0.3094, 0, 0.0044]], "relaxed_in": "r²SCAN", "starting_structure": "a calculated one from the Materials Project"}, "values": {"net_doping_per_cm3": [1e+18, 1e+19, 1e+20, 1e+21], "seebeck_coefficient_microvolt_per_K": {"300 K": [-650, -452, -254, -64], "600 K": [-703, -504, -306, -108], "900 K": [-714, -540, -342, -145]}, "seebeck_coefficient_with_scattering_by_density_of_states_microvolt_per_K": {"300 K": [-640, -442, -244, -49], "600 K": [-685, -486, -287, -81], "900 K": [-685, -515, -316, -113]}, "seebeck_coefficient_by_axis_microvolt_per_K": {"best conducting": {"300 K": [-648, -450, -251, -58], "600 K": [-694, -495, -296, -92], "900 K": [-704, -523, -324, -167]}, "second": {"300 K": [-653, -455, -257, -71], "600 K": [-714, -516, -318, -126], "900 K": [-728, -558, -360, -122]}, "third": {"300 K": [-632, -435, -241, -85], "600 K": [-726, -528, -331, -154], "900 K": [523, -539, -383, -194]}}, "conductivity_over_relaxation_time_1e18_per_ohm_m_s": {"300 K": [0.011, 0.11, 1.0, 9.3], "600 K": [0.0088, 0.088, 0.87, 7.2], "900 K": [0.0066, 0.064, 0.63, 5.2]}, "conductivity_over_relaxation_time_by_axis_1e18_per_ohm_m_s": {"best conducting": {"300 K": [0.018, 0.18, 1.8, 16], "600 K": [0.015, 0.15, 1.4, 11], "900 K": [0.01, 0.1, 0.99, 7.9]}, "second": {"300 K": [0.013, 0.13, 1.3, 12], "600 K": [0.012, 0.12, 1.2, 10], "900 K": [0.0094, 0.091, 0.9, 7.8]}, "third": {"300 K": [9.8e-06, 9.8e-05, 0.00093, 0.008], "600 K": [8.3e-06, 8.3e-05, 0.00082, 0.0076], "900 K": [2.3e-05, 7.2e-05, 0.0007, 0.0065]}}, "undoped_seebeck_coefficient_microvolt_per_K": {"900 K": 150}, "undoped_seebeck_coefficient_with_scattering_by_density_of_states_microvolt_per_K": {"900 K": 228}, "undoped_seebeck_coefficient_by_axis_microvolt_per_K": {"best conducting": {"900 K": 212}, "second": {"900 K": 14}, "third": {"900 K": 886}}, "undoped_conductivity_over_relaxation_time_1e18_per_ohm_m_s": {"900 K": 0.0015}, "undoped_conductivity_over_relaxation_time_by_axis_1e18_per_ohm_m_s": {"best conducting": {"900 K": 0.0023}, "second": {"900 K": 0.002}, "third": {"900 K": 0.00017}}, "undoped_carriers_of_each_sign_per_cm3": {"900 K": 9.7e+16}, "fermi_level_above_the_conduction_band_bottom_eV": {"300 K": [-0.14, -0.08, -0.02, 0.09], "600 K": [-0.33, -0.21, -0.09, 0.07], "900 K": [-0.54, -0.36, -0.18, 0.02]}, "conductivity_mass_in_electron_masses": {"300 K": [2.7, 2.7, 2.7, 3.0], "600 K": [3.2, 3.2, 3.2, 3.9], "900 K": [4.4, 4.4, 4.5, 5.4]}, "seebeck_mass_in_electron_masses": {"300 K": [3.4, 3.4, 3.2, 2.2], "600 K": [2.5, 2.5, 2.5, 2.0], "900 K": [2.2, 2.2, 2.2, 1.9]}, "highest_power_factor_over_relaxation_time_1e10_W_per_m_K2_s": {"300 K": 8.0, "600 K": 11, "900 K": 12}, "doping_at_that_power_factor_per_cm3": {"300 K": 3e+20, "600 K": 4e+20, "900 K": 6e+20}, "seebeck_coefficient_at_that_power_factor_microvolt_per_K": {"300 K": -172, "600 K": -186, "900 K": -193}, "gap_of_these_bands_eV": 1.4}, "ground_state": {"method": "r²SCAN", "program": "dft", "energy_above_hull_meV_per_atom": 7, "magnetic_order": "none"}, "notes_on_the_results": {"notes": ["The undoped crystal's own electrons and holes change the coefficient by 10 μV/K or more up to 10¹⁸ per cm³ at 900 K, and the second set's often at heavier doping and lower temperature too. Those values hang on the gap, and on giving electrons and holes the same relaxation time. r²SCAN usually makes a gap too narrow. HSE06 gives these bands a gap of 2.96 eV.", "The bands have a gap of 1.40 eV, against a gap of 1.93 eV without spin–orbit coupling. r²SCAN puts empty f bands too low and filled ones too high, so these results would be unreliable if the narrow f bands of U lay near a band edge, which this calculation doesn't tell.", "Within 0.3 eV of their bottom, the conduction bands have minima at the zone-boundary point k = (0, 0, 0.5) (one valley) and at the zone-boundary point k = (1, 0, −0.5) (one valley, 0.26 eV higher). Here k is in the reciprocal axes of the conventional cell. Valleys with a barrier of under 15 meV between them count as one.", "The undoped values hang on the gap, and the coefficient above all on the assumption that electrons and holes have the same relaxation time. At 900 K they hold only for a perfect crystal, since a real one's defects can outnumber so few carriers. At 300 and 600 K the gap is too wide for the sums to give them.", "The values without an axis are for grains of all orientations side by side. In so low a symmetry the axes are the conductivity's principal ones, which are found anew at each doping and temperature. It can conduct under 5% as well along the third as it does at best, so the coefficient there is of little use, and a few carriers of the other sign can set it.", "The remaining notes are on the crystal's structure and ground state.", "The crystal lies 7 meV per atom above another structure of this formula, one built by analogy with a form of Ba₂U₂O₇, in space group Imma."]}, "run_times": {"this_property": ["r²SCAN+SOC single point with band energies, 2 runs (11 atoms, 48 k-points): 16 s (bands at 58 k-points) and 18 s (bands at 56 k-points) on 16 vCPUs (AMD EPYC).", "BoltzTraP2, band interpolation and Boltzmann transport (11 atoms, 9 bands, 86 irreducible k-points): 4 s on 4 vCPUs (Intel Xeon).", "BoltzTraP2, band interpolation and search for valleys (11 atoms, 9 bands, 86 irreducible k-points): 2 s on 4 vCPUs (Intel Xeon).", "Together these used 9.5 vCPU-minutes."]}}